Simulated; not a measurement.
{"title": "A matched pair for the selective deposition of Ru: Ru(tmm)(CO)₃, with MeSO₃H as the inhibitor, on TiN(100) and on Si₃N₄", "precursor": "Ru(tmm)(CO)₃ [tricarbonyl(trimethylenemethane)ruthenium]", "inhibitor": "MeSO₃H [methanesulfonic acid]", "co-reactant": "H₂ [hydrogen]", "series": ["Selective deposition: Ru(tmm)(CO)₃ [tricarbonyl(trimethylenemethane)ruthenium], after each inhibitor, on two surfaces. The first is bare TiN(100), and the second is amorphous Si₃N₄ with 4.3 NH₂ and 4.3 NH per nm²"], "method": "Plane-wave PAW DFT, on periodic slabs. Learned potentials quenched any glass and proposed the poses and paths, and r²SCAN+rVV10 refined the lowest, so it gives the structures, bond lengths and charges. The other functionals' energies are single points on those structures, with hybrids only where the slab has a gap. A lower pose or path may exist, and only a few sorts of first reaction were searched. On a layer those were up to three sorts at what is left of the surface, and one attack on the inhibitor.", "known_errors": "Such calculations failed our test of whether they predict a measured selectivity. A kinetic rule, which we fixed beforehand, turned their energies into a call of growth on one surface, on the other, or with no selectivity. It was right for 22 of 50 published cases (44%), where always saying “no selectivity” is right for 25. Of the 25 selective cases it got 6 and had 3 backwards, and it called 9 of the other 25 selective. Where all the functionals agreed it was right for 19 of 38. On 24 further cases it got 11, as does that same guess. This tests the slabs, the energies and that rule together, and says nothing of any one energy's accuracy. The simpler comparisons of rates that are given here weren't tested themselves, and neither they nor the methods' agreement should be read as a forecast of whether or where a film grows. Each surface is one small, ideal patch, which is taken to stay as it is. A rate is that of the most reactive site that was found, however scarce, so a face with few such sites can seem as reactive as one with many. Steps, grain boundaries, dirt, later reactions, the precursor's decomposition in the gas and the growth of nuclei are left out, so a ratio of first steps' rates isn't a film's selectivity. This method's transition states missed our check against measurements: r²SCAN+rVV10 put 18 of 19, mostly of small molecules on silicon and metals, lower against the gas than experiments do, and was off by 0.38 eV on average (76% of their mean size, or 3.7 decades in a rate at 250 °C), and rev-vdW-DF2 by 0.30 eV (59%). A second check judged r²SCAN+rVV10's mean errors by pass marks that we fixed beforehand. Its measurements are mostly of small molecules, and its desorptions mostly of weakly bound ones, near 200 K. The 55 free-energy barriers to desorption from metals were 22% off, mostly too high, which passes, but is no better than guessing one value for all (rev-vdW-DF2 was 30% off, mostly too low, and misses). Without Au and Ag r²SCAN+rVV10's error is 32%, which would miss. The 31 on bare oxides and graphite were 18% off, which passes (rev-vdW-DF2 was 29% off, and misses). The 20 prefactors of desorption were 1.5 decades off, mostly too high, which only just passes, but is no better than guessing one value for all. The 16 free-energy barriers to a first reaction on metals were 26% off, mostly too low, which misses (rev-vdW-DF2 was 26% off, mostly too low, and misses). The 14 free-energy barriers to a layer's decomposition on metals were 51% off, mostly too high, which misses, and is no better than guessing one value for all (rev-vdW-DF2 was 50% off, and misses). The worst was four times too high, in a perfect layer that left its fragments no free site, and 3 more layers gave no value. The 10 chances that a precursor reacts at a collision were 4.2 decades off, too high in 8, which misses, and is no better than guessing one value for all (rev-vdW-DF2 was 4.0 decades off, too high in 8, and misses). About half of those references are our estimates from the dose that saturates a face, whereas the calculation is for its best site. The 12 chances that H₂ or CH₄ reacts at a collision with a metal were 1.6 decades off, too high in 12, which passes (rev-vdW-DF2 was 1.0 decades off, too high in 10, and passes). The 43 full layers' densities were 27% off, which misses. On metals the outcome was right for 42 of 43 molecules that react on heating, and 18 of 27 that leave whole, which misses. Another 5 of its slowest cases hadn't ended. No rate was checked for a precursor of Mo, Ru or Hf, on a native oxide, or for any precursor on a layer. The Si₃N₄ slab isn't in its lowest form. The values here count from the slab as it was prepared, unless they say otherwise.", "definitions": "Energies are electronic ones, in eV, with no zero-point term. A binding energy, a top and a reaction energy count from the surface and the molecule apart, and are negative where they lie lower. A reaction's top is its highest saddle, or what stands in for one, and its products may lie higher still. Its barrier is that top above the whole molecule's bound state, as it's given. No barrier was searched between that state and the gas or a path's start, so the desorption barrier is taken as the binding's size. A reaction's values are those of the site where its path was followed, and its product may lie lower at another. A table of the fastest reaction's rates takes each method's own fastest at each temperature. But on a layer each reaction's way in from the gas was followed too, and gives the top where it's the harder step. A layer's loss counts from the intact layer, with any co-reactant apart. It's that of one of the better-held molecules, so a weaker one may go sooner, and the last ones later. A method that has no value for it is given r²SCAN+rVV10's in the fates. Those and the uptakes are a freshly dosed layer's, before any co-reactant. A star marks what is bound to the surface, and ·H a molecule or ligand that has taken up a hydrogen.", "rates": {"about": "Rates are by transition-state theory, from each named method's energies on r²SCAN+rVV10's structures, with a value for each temperature. The spread is the range of the methods' logarithms. rev-vdW-DF2 and optB88-vdW are close kin, so their agreement shows little. Gases are ideal, with their translation, rigid rotation, symmetry number and spin. Calculated vibrations are r²SCAN+rVV10's harmonic ones, of the whole molecule and of the surface's light atoms that it engages. A small imaginary one counts as real, and any under 50 cm⁻¹ is raised to that. Estimated vibrations come from a rule of ours, which turns a gas's rigid motions into soft vibrations and is fitted to calculated ones, so their prefactors are only typical ones. On 919 calculated states, most of them outside that fit, it misses the free energy's thermal part by 12% on average (about 13-fold in a rate at 280 °C), and by far more with bulky ligands, so it's shifted to match a like calculated state where there is one. For a bulky precursor that is bonded or reacting on an insulator's layer, that shift instead comes from fits of ours to how tightly its structure is held, made on about 4,000 calculated states. With each face left out in turn, they miss those states' thermal part by 5% on average (about threefold in a rate at 250 °C). They're less sure in the most crowded states, and at a top that is no saddle. On a conductor's layer the same fits are used, and are less sure, since they were made on insulators. They're corrected there by half of their mean miss on the clean face, for that precursor or else for others. Every site is taken to cover 0.2 nm², to match the calculated one, to ignore its neighbours and to trap each molecule that strikes it while it's empty. Desorption follows from that by detailed balance. “At once” marks a constant over kT/h, about 10¹³ s⁻¹, where this theory fails and no spread is given. A reaction's rate is how fast an unreacted site is converted for good, if that were its only reaction. A product can fall back until its by-product leaves, or until a further step uses it up, which is assumed to take a second. Only the time that a site spends unreacted is counted, so a rate can exceed that step's. A reaction with no barrier, whose product lies below the bound molecule, is taken straight from the gas, with no wait as that molecule, so its rate is an upper limit. A layer's group that leaves as a molecule counts as lost only once it's in the gas. An H atom that splits off an arriving molecule on a metal is assumed not to return. The rate includes the wait for a molecule, so it can't exceed the collisions, and methods that all reach that limit may still differ on the barrier. Tunnelling, other conformers and a weakly bound molecule's free gliding are left out, so the spread isn't the whole error. These are single steps on an ideal face, and not rates of growth.", "celsius": [150, 250, 350], "pressures_Pa": {"precursor": 10, "inhibitor": 100, "co-reactant": 100}}, "surfaces": {"TiN(100)": {"is": "bare TiN(100)", "work_function_eV": {"r²SCAN+rVV10": 2.79}}, "Si₃N₄": {"is": "amorphous Si₃N₄ with 4.3 NH₂ and 4.3 NH per nm²", "note": "This is one patch of 1.2 nm² of one glass, whose sites differ from each other and from other patches'. Its top has tetrahedra that share an edge, which may be unusually reactive.", "slab's_band_edges_from_the_vacuum_eV": {"r²SCAN+rVV10": {"highest_filled": -4.53, "lowest_empty": -0.76}, "HSE06-D3(BJ)": {"highest_filled": -5.15, "lowest_empty": -0.75}}}}, "precursor_on_the_clean_surfaces": {"TiN(100)": {"cell": "1.16 nm², 104 atoms before the gas, 3×3 k-points and 540 eV", "whole_molecule": {"held_by": "2 bonds between its C and the face's Ti and 3 bonds between its O and the face's Ti", "shortest_distances_Å": {"its C to the face's Ti": 2.13, "its O to the face's Ti": 2.13}, "its_most_stretched_bond": "C–O, by 8%", "bader_charge_of_the_bound_molecule_e": -1.15, "binding_energy_eV": {"r²SCAN+rVV10": -1.53, "rev-vdW-DF2": -1.04, "optB88-vdW": -1.26, "spread": "0.49 eV (32%)"}, "vibrations": "calculated", "desorption": {"log10_prefactor_per_second_at_250_C": 19.3, "log10_rate_constant_per_second": {"r²SCAN+rVV10": [1.7, 5.1, 7.4], "rev-vdW-DF2": [7.6, 9.9, 11.4], "optB88-vdW": [5.0, 7.8, 9.6], "spread": [5.9, 4.8, 4.0]}}}, "fastest_reaction_by_r²SCAN+rVV10_at_250_C": {"equation": "Ru(tmm)(CO)₃ → Ru(tmm)(CO)₂* + CO*", "doubts": ["Some of these results are doubtful; see the notes after them."], "sort": "scission of its Ru–CO bond", "lengths_at_its_top_Å": {"Ru–C, parting": 2.74}, "bader_charge_of_the_gas's_atoms_at_its_end_e": -1.15, "reaction_energy_eV": {"r²SCAN+rVV10": -1.75, "rev-vdW-DF2": -1.32, "optB88-vdW": -1.57, "spread": "0.43 eV (25%)"}, "vibrations": "calculated", "log10_prefactor_per_second_at_250_C": 13.1, "notes_on_the_results": {"doubts": ["By r²SCAN+rVV10 at 250 °C its product mostly falls back, so its rate rests on the assumed further step, and would be higher if that is quicker, as when its parts move apart on the metal or one of them desorbs.", "Its reaction energy is that of a lower form of the product, to which no way was calculated."]}}, "other_reactions": [{"equation": "Ru(tmm)(CO)₃ → RuC₇H₆O₃*, with new covalent bonds", "r²SCAN+rVV10": {"reaction_energy_eV": -1.32}, "notes_on_the_results": {"doubts": ["At 250 °C its product mostly falls back."]}}, {"equation": "Ru(tmm)(CO)₃ → C₇H₅O₃Ru* + H*, by C–H scission, with the H going to the face's N", "r²SCAN+rVV10": {"reaction_energy_eV": 0.11}, "notes_on_the_results": {"doubts": ["At 250 °C its product mostly falls back."]}}]}, "Si₃N₄": {"cell": "1.16 nm², 105 atoms before the gas, 1×1 k-points and 540 eV", "whole_molecule": {"held_by": "no bond or hydrogen bond, going by distances", "shortest_distances_Å": {"its H to the face's N": 2.42}, "bader_charge_of_the_bound_molecule_e": -0.03, "binding_energy_eV": {"r²SCAN+rVV10": -0.68, "rev-vdW-DF2": -0.58, "optB88-vdW": -0.78, "HSE06-D3(BJ)": -0.76, "ωB97M-V": -0.72, "spread": "0.20 eV (29%)"}, "vibrations": "calculated", "desorption": {"log10_prefactor_per_second_at_250_C": 17.0, "log10_rate_constant_per_second": {"r²SCAN+rVV10": [10.3, 11.6, 12.4], "rev-vdW-DF2": [11.5, 12.6, "at once"], "optB88-vdW": [9.1, 10.6, 11.7], "HSE06-D3(BJ)": [9.3, 10.8, 11.8], "ωB97M-V": [9.8, 11.2, 12.1], "spread": [2.4, 2.0, null]}}}, "fastest_reaction_by_r²SCAN+rVV10_at_250_C": {"equation": "Ru(tmm)(CO)₃ → Ru(tmm)(CO)₂* + CO", "sort": "loss of its CO to the gas", "lengths_at_its_top_Å": {"Ru–C, parting": 2.59, "Ru–N, forming": 2.79}, "reaction_energy_with_the_by_product_in_the_gas_eV": {"r²SCAN+rVV10": 0.4, "rev-vdW-DF2": 0.5, "optB88-vdW": 0.27, "HSE06-D3(BJ)": 0.17, "ωB97M-V": 0.06, "spread": "0.44 eV (110%)"}, "desorption_barrier_of_the_by_product_eV": {"r²SCAN+rVV10": 0.23, "rev-vdW-DF2": 0.2, "optB88-vdW": 0.27, "HSE06-D3(BJ)": 0.23, "ωB97M-V": 0.22, "spread": "0.07 eV (30%)"}, "vibrations": "calculated", "log10_prefactor_per_second_at_250_C": 13.0}, "other_reactions": [{"equation": "N–H* + Ru(tmm)(CO)₃ → N–Ru(CO)₃(tmm·H)*", "doubts": ["Some of these results are doubtful; see the notes after them."], "r²SCAN+rVV10": {"reaction_energy_eV": -0.41}, "notes_on_the_results": {"doubts": ["At 250 °C its product mostly falls back.", "Its saddle is very loose, or another motion's.", "Its reaction energy is that of a lower form of the product, to which no way was calculated."]}}, {"equation": "Ru(tmm)(CO)₃ → RuC₇H₆O₃(NH₂)*, with what it took from the face in brackets", "r²SCAN+rVV10": {"reaction_energy_eV": -0.61}}]}}, "inhibitor_on_the_clean_surfaces": {"TiN(100)": {"cell": "1.16 nm², 104 atoms before the gas, 3×3 k-points and 540 eV", "whole_molecule": {"held_by": "2 bonds between its O and the face's Ti", "shortest_distances_Å": {"its O to the face's Ti": 2.34}, "bader_charge_of_the_bound_molecule_e": -0.06, "binding_energy_eV": {"r²SCAN+rVV10": -0.97, "rev-vdW-DF2": -0.8, "optB88-vdW": -0.92, "spread": "0.17 eV (18%)"}, "vibrations": "calculated", "desorption": {"log10_prefactor_per_second_at_250_C": 17.1, "log10_rate_constant_per_second": {"r²SCAN+rVV10": [6.6, 8.6, 9.9], "rev-vdW-DF2": [8.6, 10.2, 11.3], "optB88-vdW": [7.1, 9.1, 10.3], "spread": [2.0, 1.6, 1.4]}}}, "fastest_reaction_by_r²SCAN+rVV10_at_250_C": {"equation": "MeSO₃H → O₃SMe* + H*, by O–H scission, with the H going to the face's N", "doubts": ["Some of these results are doubtful; see the notes after them."], "sort": "scission of its O–H bond at the face's N", "bader_charge_of_the_gas's_atoms_at_its_end_e": -0.45, "vibrations": "calculated", "notes_on_the_results": {"doubts": ["No barrier was found on the path to its product, so its rate is an upper limit."]}}, "other_reactions": [{"equation": "MeSO₃H → CH₃SO₂* + HO*", "notes_on_the_results": {"doubts": ["No path was found."]}}]}, "Si₃N₄": {"cell": "1.16 nm², 105 atoms before the gas, 1×1 k-points and 540 eV", "doubts": ["Some of these results are doubtful; see the notes after them."], "whole_molecule": {"held_by": "1 hydrogen bond between its H and the face's N and 2 hydrogen bonds between its O and the face's H", "shortest_distances_Å": {"its H to the face's N": 1.52, "its O to the face's H": 2.1}, "its_most_stretched_bond": "O–H, by 11%", "bader_charge_of_the_bound_molecule_e": -0.13, "binding_energy_eV": {"r²SCAN+rVV10": -1.1, "rev-vdW-DF2": -1.0, "optB88-vdW": -1.09, "HSE06-D3(BJ)": -1.17, "ωB97M-V": -1.03, "spread": "0.17 eV (15%)"}, "vibrations": "calculated", "desorption": {"log10_prefactor_per_second_at_250_C": 17.5, "log10_rate_constant_per_second": {"r²SCAN+rVV10": [4.9, 7.3, 9.0], "rev-vdW-DF2": [6.1, 8.3, 9.8], "optB88-vdW": [5.0, 7.4, 9.0], "HSE06-D3(BJ)": [4.1, 6.7, 8.4], "ωB97M-V": [5.7, 8.0, 9.5], "spread": [2.0, 1.6, 1.4]}}}, "fastest_reaction_by_r²SCAN+rVV10_at_250_C": {"equation": "NH₂* + MeSO₃H → O₃SMe* + NH₃", "sort": "condensation of its O–H with the face's N–H group", "lengths_at_its_top_Å": {"O–H, parting": 5.25, "H–N, forming": 1.02, "Si–O, forming": 1.71}, "reaction_energy_with_the_by_product_in_the_gas_eV": {"r²SCAN+rVV10": -1.02, "rev-vdW-DF2": -0.96, "optB88-vdW": -1.06, "HSE06-D3(BJ)": -1.08, "ωB97M-V": -1.06, "spread": "0.12 eV (12%)"}, "desorption_barrier_of_the_by_product_eV": {"r²SCAN+rVV10": 0.35, "rev-vdW-DF2": 0.32, "optB88-vdW": 0.38, "HSE06-D3(BJ)": 0.35, "ωB97M-V": 0.35, "spread": "0.06 eV (17%)"}, "vibrations": "calculated", "log10_prefactor_per_second_at_250_C": 12.3}, "other_reactions": [{"equation": "MeSO₃H → CH₃SO₃* + H*", "notes_on_the_results": {"doubts": ["No barrier was found.", "At 250 °C its product mostly falls back."]}}, {"equation": "MeSO₃H → O₃SMe* + H*, by O–H scission, opening one of the face's Si–N bonds", "doubts": ["Some of these results are doubtful; see the notes after them."], "notes_on_the_results": {"doubts": ["At 250 °C its product mostly falls back.", "One of its bonds parts where no saddle was located, so its saddle is that of another stage."]}}], "notes_on_the_results": {"doubts": ["One of its paths starts from a minimum at about -1.6 eV in r²SCAN+rVV10, which lies below the bound molecule but wasn't counted as whole. A molecule that settles there is held more firmly, and may face higher barriers, than is given."]}}}, "inhibitor_layers": {"TiN(100)": {"form": "a layer of CH₃SO₃ from MeSO₃H, held by O–Ti bonds (MeSO₃H → CH₃SO₃* + ½ H₂)", "doubts": ["Some of these results are doubtful; see the notes after them."], "molecules_in_the_cell": 10, "molecules_per_nm2": 5.6, "height_Å": 4.5, "bonds_to_the_face": {"O–Ti": {"for_each_molecule": 2.0, "mean_Å": 2.04}}, "share_of_the_face_hidden_from_above": 1.0, "widest_opening_from_above_Å": 0.0, "widest_opening_with_one_missing_Å": 3.0, "energy_of_adding_the_first_eV": {"r²SCAN+rVV10": -3.04, "rev-vdW-DF2": -2.67, "optB88-vdW": -2.86, "spread": "0.37 eV (12%)"}, "loss_by_heat": {"equation": "CH₃O₃S* → CH₃O₂S* + O*", "doubts": ["An acid's layer on a metal may also decompose by C–H scission, which wasn't searched, and so may go far sooner than this.", "Some of these results are doubtful; see the notes after them."], "reaction_energy_eV": {"r²SCAN+rVV10": 1.74, "rev-vdW-DF2": 1.55, "optB88-vdW": 1.37, "spread": "0.37 eV (21%)"}, "vibrations": "calculated and estimated", "log10_rate_of_crossing_its_top_per_molecule_per_second": {"r²SCAN+rVV10": [-10.2, -5.6, -2.5], "rev-vdW-DF2": [-7.3, -3.3, -0.5], "optB88-vdW": [-5.9, -2.1, 0.4], "spread": [4.3, 3.5, 2.9]}, "notes_on_the_results": {"doubts": ["By r²SCAN+rVV10 at 250 °C its product mostly falls back, so its rate of crossing is an upper limit on its decomposing by this path.", "In CH₃O₃S* → CH₃O₂S* + O* nothing was followed to the gas. Its products lie where the path ended, which may be far above their lowest places. So the molecule may decompose nearly as fast as it crosses that top."]}}, "loss_by_H₂": {"equation": "CH₃O₃S* + H₂ → MeSO₃H + H*", "reaction_energy_with_the_by_product_in_the_gas_eV": {"r²SCAN+rVV10": 3.37, "rev-vdW-DF2": 3.03, "optB88-vdW": 3.29, "spread": "0.34 eV (10%)"}, "vibrations": "calculated", "log10_rate_per_molecule_per_second": {"r²SCAN+rVV10": [-30.3, -22.6, -17.8], "rev-vdW-DF2": [-27.3, -21.3, -17.3], "optB88-vdW": [-29.4, -22.1, -17.7], "spread": [3.0, 1.3, 0.5]}}, "notes_on_the_results": {"doubts": ["The program warned of the cell with 11 molecules (density in vacuum)."]}}, "Si₃N₄": {"form": "a layer of CH₃SO₃ from MeSO₃H, held by O–Si bonds, in place of some of the face's NH₂ (MeSO₃H + NH₂* → CH₃SO₃* + NH₃)", "molecules_in_the_cell": 4, "molecules_per_nm2": 3.4, "height_Å": 2.9, "bonds_to_the_face": {"O–Si": {"for_each_molecule": 1.0, "mean_Å": 1.69}}, "hydrogen_bonds": {"the face's N–H to its O": {"for_each_molecule": 0.8, "mean_Å": 2.13}}, "share_of_the_face_hidden_from_above": 0.76, "widest_opening_from_above_Å": 2.8, "widest_opening_with_one_missing_Å": 4.8, "face's_protons_left_in_the_cell": {"N–H": 7}, "energy_of_adding_the_first_eV": {"r²SCAN+rVV10": -1.12, "rev-vdW-DF2": -1.02, "optB88-vdW": -1.16, "HSE06-D3(BJ)": -1.19, "ωB97M-V": -1.2, "spread": "0.18 eV (16%)"}, "loss_by_heat": {"equation": "CH₃O₃S* + H* → MeSO₃H", "doubts": ["Some of these results are doubtful; see the notes after them."], "note": "In r²SCAN+rVV10 its top is crossed far faster than this, and the rate is set by the escape of what leaves.", "reaction_energy_with_the_by_product_adsorbed_eV": {"r²SCAN+rVV10": 3.18, "rev-vdW-DF2": 2.95, "optB88-vdW": 2.98, "HSE06-D3(BJ)": 3.22, "ωB97M-V": 3.24, "spread": "0.29 eV (9%)"}, "reaction_energy_with_the_by_product_in_the_gas_eV": {"r²SCAN+rVV10": 4.32, "rev-vdW-DF2": 4.01, "optB88-vdW": 4.24, "HSE06-D3(BJ)": 4.44, "ωB97M-V": 4.44, "spread": "0.43 eV (10%)"}, "vibrations": "calculated", "log10_rate_per_molecule_per_second": {"r²SCAN+rVV10": [-32.0, -22.4, -15.9], "rev-vdW-DF2": [-28.3, -19.4, -13.4], "optB88-vdW": [-31.0, -21.6, -15.2], "HSE06-D3(BJ)": [-33.5, -23.6, -16.9], "ωB97M-V": [-33.4, -23.5, -16.8], "spread": [5.2, 4.2, 3.5]}, "notes_on_the_results": {"doubts": ["Another proposed path, which might be lower, came to nothing in DFT.", "The layer is crowded, in that its weakest molecule gains 0.3 eV less than a lone one in r²SCAN+rVV10. Any one molecule's loss can relieve that, so a fast loss may only thin the layer."]}}, "loss_by_H₂": {"equation": "CH₃O₃S* + H₂ → MeSO₃H + H*", "doubts": ["Some of these results are doubtful; see the notes after them."], "reaction_energy_with_the_by_product_in_the_gas_eV": {"r²SCAN+rVV10": 1.62, "rev-vdW-DF2": 1.49, "optB88-vdW": 1.71, "HSE06-D3(BJ)": 1.61, "ωB97M-V": 1.69, "spread": "0.22 eV (14%)"}, "vibrations": "calculated", "log10_rate_per_molecule_per_second": {"r²SCAN+rVV10": [-22.1, -17.3, -14.1], "rev-vdW-DF2": [-22.0, -17.2, -14.0], "optB88-vdW": [-23.2, -18.2, -14.8], "HSE06-D3(BJ)": [-21.6, -16.9, -13.7], "ωB97M-V": [-24.2, -19.0, -15.5], "spread": [2.6, 2.1, 1.8]}, "notes_on_the_results": {"doubts": ["The layer is crowded, in that its weakest molecule gains 0.3 eV less than a lone one in r²SCAN+rVV10. Any one molecule's loss can relieve that, so a fast loss may only thin the layer."]}}}}, "precursor_on_a_full_layer": {"TiN(100)": {"cell": "1.78 nm², with 240 atoms in the slab and its layer, 2×2 k-points and a cutoff of 540 eV", "not_searched": ["The clean face's reaction Ru(tmm)(CO)₃ → C₇H₅O₃Ru* + H*, by C–H scission, with the H going to the face's N wasn't searched here.", "The clean face's reaction Ru(tmm)(CO)₃ → RuC₇H₆O₃*, with new covalent bonds wasn't searched here."], "whole_molecule": {"held_by": "no bond or hydrogen bond, going by distances", "shortest_distances_Å": {"its H to an inhibitor's O": 2.51}, "height_of_its_Ru_above_the_undisturbed_layer's_highest_heavy_atom_Å": 4.1, "bader_charge_of_the_bound_molecule_e": 0.0, "binding_energy_eV": {"r²SCAN+rVV10": -0.4, "rev-vdW-DF2": -0.33, "optB88-vdW": -0.51, "spread": "0.18 eV (45%)"}, "vibrations": "estimated", "desorption": {"log10_rate_constant_per_second": {"r²SCAN+rVV10": ["at once", "at once", "at once"], "rev-vdW-DF2": ["at once", "at once", "at once"], "optB88-vdW": [12.8, "at once", "at once"]}}}, "fastest_reaction_by_r²SCAN+rVV10_at_250_C": {"equation": "[CH₃O₃S]* + Ru(tmm)(CO)₃ → [CH₃O₃S]Ru(tmm)(CO)₂* + CO, where the inhibitor's group is in square brackets", "sort": "an attack at a lone pair of the inhibitor's O", "lengths_at_its_top_Å": {"Ru–C, parting": 3.06, "Ru–O, forming": 3.14}, "reaction_energy_with_the_by_product_in_the_gas_eV": {"r²SCAN+rVV10": 1.33, "rev-vdW-DF2": 1.41, "optB88-vdW": 1.16, "spread": "0.25 eV (19%)"}, "desorption_barrier_of_the_by_product_eV": {"r²SCAN+rVV10": 0.15, "rev-vdW-DF2": 0.14, "optB88-vdW": 0.2, "spread": "0.06 eV (40%)"}, "vibrations": "estimated", "log10_prefactor_per_second_at_250_C": 12.9}}, "Si₃N₄": {"cell": "1.16 nm², with 125 atoms in the slab and its layer, 1×1 k-points and a cutoff of 540 eV", "not_searched": ["The clean face's reaction Ru(tmm)(CO)₃ → RuC₇H₆O₃(NH₂)*, with what it took from the face in brackets wasn't searched here."], "whole_molecule": {"held_by": "hydrogen bonding of its O to the face's H", "shortest_distances_Å": {"its O to the face's H": 2.23}, "height_of_its_Ru_above_the_undisturbed_layer's_highest_heavy_atom_Å": 1.8, "bader_charge_of_the_bound_molecule_e": 0.0, "binding_energy_eV": {"r²SCAN+rVV10": -0.68, "rev-vdW-DF2": -0.54, "optB88-vdW": -0.81, "HSE06-D3(BJ)": -0.68, "ωB97M-V": -0.74, "spread": "0.27 eV (40%)"}, "vibrations": "estimated", "desorption": {"log10_prefactor_per_second_at_250_C": 17.6, "log10_rate_constant_per_second": {"r²SCAN+rVV10": [10.8, 12.1, 13.0], "rev-vdW-DF2": [12.4, "at once", "at once"], "optB88-vdW": [9.2, 10.9, 11.9], "HSE06-D3(BJ)": [10.8, 12.1, 13.0], "ωB97M-V": [10.0, 11.5, 12.4], "spread": [3.2, null, null]}}}, "fastest_reaction_by_r²SCAN+rVV10_at_250_C": {"equation": "[CH₃O₃S]* + Ru(tmm)(CO)₃ → [CH₃O₃S]Ru(tmm)(CO)₂* + CO, where the inhibitor's group is in square brackets", "doubts": ["Some of these results are doubtful; see the notes after them."], "sort": "an attack at a lone pair of the inhibitor's O", "lengths_at_its_top_Å": {"Ru–C, parting": 2.81, "Ru–O, forming": 2.64}, "reaction_energy_with_the_by_product_in_the_gas_eV": {"r²SCAN+rVV10": 1.14, "rev-vdW-DF2": 1.19, "optB88-vdW": 0.97, "HSE06-D3(BJ)": 1.08, "ωB97M-V": 0.83, "spread": "0.36 eV (32%)"}, "desorption_barrier_of_the_by_product_eV": {"r²SCAN+rVV10": 0.17, "rev-vdW-DF2": 0.13, "optB88-vdW": 0.19, "HSE06-D3(BJ)": 0.16, "ωB97M-V": 0.16, "spread": "0.06 eV (35%)"}, "vibrations": "estimated", "log10_prefactor_per_second_at_250_C": 13.6, "notes_on_the_results": {"doubts": ["Its saddle wasn't followed down to the reactants and the products."]}}}}, "precursor_on_a_layer_with_one_molecule_missing": {"Si₃N₄": {"cell": "1.16 nm², with 120 atoms in the slab and its layer, 1×1 k-points and a cutoff of 540 eV", "not_searched": ["The clean face's reaction Ru(tmm)(CO)₃ → RuC₇H₆O₃(NH₂)*, with what it took from the face in brackets wasn't searched here."], "whole_molecule": {"held_by": "hydrogen bonding of its O to the face's H", "shortest_distances_Å": {"its O to the face's H": 2.28}, "height_of_its_Ru_above_the_undisturbed_layer's_highest_heavy_atom_Å": 1.3, "bader_charge_of_the_bound_molecule_e": -0.01, "binding_energy_eV": {"r²SCAN+rVV10": -0.67, "rev-vdW-DF2": -0.58, "optB88-vdW": -0.84, "HSE06-D3(BJ)": -0.71, "ωB97M-V": -0.71, "spread": "0.26 eV (39%)"}, "vibrations": "estimated", "desorption": {"log10_prefactor_per_second_at_250_C": 17.6, "log10_rate_constant_per_second": {"r²SCAN+rVV10": [10.9, 12.2, 13.0], "rev-vdW-DF2": [11.9, 13.0, "at once"], "optB88-vdW": [8.9, 10.5, 11.7], "HSE06-D3(BJ)": [10.4, 11.8, 12.7], "ωB97M-V": [10.4, 11.8, 12.7], "spread": [3.0, 2.5, null]}}}, "fastest_reaction_by_r²SCAN+rVV10_at_250_C": {"equation": "[CH₃O₃S]* + Ru(tmm)(CO)₃ → [CH₃O₃S]Ru(tmm)(CO)₂* + CO, where the inhibitor's group is in square brackets", "doubts": ["Some of these results are doubtful; see the notes after them."], "sort": "an attack at a lone pair of the inhibitor's O", "lengths_at_its_top_Å": {"Ru–C, parting": 2.72, "Ru–O, forming": 2.65}, "reaction_energy_with_the_by_product_in_the_gas_eV": {"r²SCAN+rVV10": 1.01, "rev-vdW-DF2": 1.07, "optB88-vdW": 0.83, "HSE06-D3(BJ)": 0.91, "ωB97M-V": 0.67, "spread": "0.40 eV (40%)"}, "desorption_barrier_of_the_by_product_eV": {"r²SCAN+rVV10": 0.18, "rev-vdW-DF2": 0.17, "optB88-vdW": 0.24, "HSE06-D3(BJ)": 0.21, "ωB97M-V": 0.19, "spread": "0.07 eV (39%)"}, "vibrations": "estimated", "log10_prefactor_per_second_at_250_C": 13.3, "notes_on_the_results": {"doubts": ["Its saddle wasn't followed down to the reactants and the products."]}}, "other_reactions": [{"equation": "Ru(tmm)(CO)₃ → Ru(tmm)(CO)₂* + CO", "doubts": ["Some of these results are doubtful; see the notes after them."], "r²SCAN+rVV10": {"reaction_energy_with_the_by_product_in_the_gas_eV": 0.78}, "notes_on_the_results": {"doubts": ["Its saddle wasn't followed down to the reactants and the products."]}}, {"equation": "N–H* + Ru(tmm)(CO)₃ → N–Ru(CO)₃(tmm·H)*", "r²SCAN+rVV10": {"reaction_energy_eV": 0.7}, "notes_on_the_results": {"doubts": ["At 250 °C its product mostly falls back."]}}]}}, "comparison": {"about": "These are calculated steps on ideal slabs, and no forecast of whether or where a film grows, even where the methods agree. A rule that we built on such steps called 22 of 50 published cases of selective deposition rightly (44%), where always saying “no selectivity” gets 25. What follows comes from the same states as the rates above. The precursor's uptake is how often an empty site gains it for at least a second. Where the bound molecule stays that long, every collision is assumed to count, less any that a calculated saddle before that state turns back. Otherwise it's the collisions times the chance of its likeliest reaction that leaves its central atom there. It has a range where a product can fall back or carry that atom off, or where the whole molecule, if it ignored its neighbours, would fill most sites but leaves within a second, as the further step that uses that state up takes a second or no time. Where r²SCAN+rVV10 has a by-product leave within that second, its calculated exit is the further step, and gives no range. By our own criterion the inhibitor stays where a lone molecule takes the layer's form within 100 s at 100 Pa, and then can't return to the gas within a second. A form that loses an H to a metal, or an acidic one to a bare metallic nitride's N or a metal's adsorbed O (whose hop to the metal is assumed), stays instead unless it's over 0.2 eV uphill in free energy, with that H adsorbed or gone as H₂ at 0.1 Pa, and always where we lack the H's energy. The layer is then taken to be complete, unless heat removes one of its molecules, or takes one over the top of a scission on a metal (other than a β hydrogen's), within a second, which may only thin it, and the precursor then has no rate. Nor has it where a form that wouldn't last crosses such a top, or loses one of two fragments other than H, sooner than it returns to the gas. Otherwise, where no form stays the surface is taken to be clean, though a few molecules may still break there, and where only another form does, whose layer wasn't calculated, the precursor has no rate. A layer is full by our own cut-off on what a further molecule gains, and a missing molecule's site is as it was before the inhibitor came. Further bonds, cross-links and reactions of a molecule's leftover ligands are left out, and only a few sorts of loss were searched. A form that has given off a by-product is assumed not to return, though on a hydroxylated oxide it might, by taking a neighbouring OH's proton.", "the_inhibitor's_fate": {"TiN(100)": {"note": "These leave out a possible way of decomposing, which wasn't searched.", "r²SCAN+rVV10": ["stays", "stays", "stays"], "rev-vdW-DF2": ["stays", "stays", "stays"], "optB88-vdW": ["stays", "stays", "may decompose"]}, "Si₃N₄": {"r²SCAN+rVV10": ["stays", "stays", "stays"], "rev-vdW-DF2": ["stays", "stays", "stays"], "optB88-vdW": ["stays", "stays", "stays"], "HSE06-D3(BJ)": ["stays", "stays", "stays"], "ωB97M-V": ["stays", "stays", "stays"]}}, "log10_of_the_precursor's_uptake_on_TiN(100)_over_that_on_Si₃N₄": {"without the inhibitor": {"r²SCAN+rVV10": ["9.8 to 14.6", "7.6 to 13.8", "4.3 to 12.1"], "rev-vdW-DF2": ["6.8 to 14.6", "3.6 to 12.0", "0.9 to 9.7"], "optB88-vdW": ["6.6 to 12.8", "3.6 to 11.2", "0.9 to 9.0"], "spread": [3.2, 4.0, 3.4]}}, "at_250_C": {"the inhibitor": "By r²SCAN+rVV10, on TiN(100) the inhibitor stays, and on Si₃N₄ it stays. On TiN(100) the layer may decompose far sooner than calculated, by a scission that wasn't searched. On Si₃N₄ one more molecule would still lower the free energy, by about 0.2 eV, so a real layer may be denser, and may block better.", "without the inhibitor": "By r²SCAN+rVV10, on TiN(100) the precursor is taken up by reacting (Ru(tmm)(CO)₃ → Ru(tmm)(CO)₂* + CO*), at about 10^3 s⁻¹, or at about 10^4 s⁻¹ if the product of another path (Ru(tmm)(CO)₃ → RuC₇H₆O₃*, with new covalent bonds), which can fall back, is used up at once. On Si₃N₄ the precursor is taken up by reacting (Ru(tmm)(CO)₃ → Ru(tmm)(CO)₂* + CO), at about 10^-10 s⁻¹, or at about 10^-5 s⁻¹ if the product of another path (N–H* + Ru(tmm)(CO)₃ → N–Ru(CO)₃(tmm·H)*), which can fall back, is used up at once. Its calculated uptake is at least tenfold faster on TiN(100) by all 3 methods."}}, "run_times": {"about": "Measured hours of all the calculations that this pair draws on, most of which other records share. A card is a GPU.", "programs": ["dft", "dft", "PET-MAD-S 1.6.0", "dft-python", "simple-dftd3 1.7"], "r²SCAN+rVV10": {"core_hours": 1896.06}, "rev-vdW-DF2": {"core_hours": 183.04}, "optB88-vdW": {"core_hours": 276.36}, "HSE06-D3(BJ)": {"core_hours": 7.81, "card_hours": 0.21}, "ωB97M-V": {"core_hours": 25.53, "card_hours": 0.39}, "searches, and other runs": {"core_hours": 952.33, "card_hours": 0.31}}}